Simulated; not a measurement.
{"formula": "CaPt2Al", "space_group": "Pmmn", "property": "relaxed structure and formation energy", "method": {"name": "r²SCAN", "program": "our DFT code", "known_error": "On alloys and other crystals with few anions or none in our tests, it missed measured formation enthalpies by 0.05 eV per atom and volumes by 1.5% on average. Its competing phases and elements may have used any of our builds. Put on one zero, their energies agreed within 0.13 meV per atom in nine of ten, but about one magnetic run in fifty ended in another state."}, "notes": ["The values with spin–orbit coupling rest on a further run, with no atom moved. All the others leave it out. In our tests on six compounds, our DFT code and VASP differed by 0.01 eV per atom on average in the coupling's effect on the formation energy.", "The hull is built from a list of measured and predicted phases of these elements, in the same method. Most of those were relaxed by a learned potential and then loosely by DFT, which in a few left the potential's cell as it was.", "In our tests the cohesive energies of 22 transition metals missed by 0.4 eV per atom on average, and a compound carries its elements' errors in proportion.", "The states at the Fermi level are averaged over about 0.1 eV.", "The formation energy is relative to fcc Ca, fcc Pt and fcc Al."], "values": {"formation_energy_eV_per_atom": -0.999, "energy_above_hull_meV_per_atom": 135, "cohesive_energy_eV_per_atom": 5.26, "band_gap_eV": 0.0, "states_at_fermi_level_per_eV_per_atom": 0.29, "unenhanced_sommerfeld_coefficient_mJ_per_K2_per_mol_of_atoms": 0.69, "density_g_per_cm3": 9.41, "volume_Å3_per_atom": 20.16, "magnetic_order": "none", "formation_energy_with_spin_orbit_eV_per_atom": -0.962, "band_gap_with_spin_orbit_eV": 0.0, "states_at_fermi_level_with_spin_orbit_per_eV_per_atom": 0.31, "dimensions_of_bonding": 3, "is_polar": false, "nearest_neighbours_Å": {"Pt–Al": 2.53, "Ca–Pt": 3.09}, "neighbours": {"Ca": "8 Pt (2 at 3.09, 2 at 3.11 and 4 at 3.15 Å) and 6 Al (2 at 3.43, 2 at 3.59 and 2 at 3.62 Å)", "Pt": "3 Al (2 at 2.53 and 1 at 2.57 Å), 3 Pt (1 at 2.72 and 2 at 2.79 Å) and 4 Ca (1 at 3.09, 1 at 3.11 and 2 at 3.15 Å)", "Al": "6 Pt (4 at 2.53 and 2 at 2.57 Å) and 6 Ca (2 at 3.43, 2 at 3.59 and 2 at 3.62 Å) [distorted icosahedron]"}, "lowest_mixture_of_other_formulas": [{"formula": "CaPt3Al2", "space_group": "P6/mmm", "share_of_atoms": 0.5, "formation_energy_eV_per_atom": -1.116, "structure_is_by_analogy": true}, {"formula": "Ca2Pt3Al", "space_group": "R-3m", "share_of_atoms": 0.5, "formation_energy_eV_per_atom": -1.112, "structure_is_from": "Alexandria"}], "energy_above_that_mixture_meV_per_atom": 115}, "structure": {"origin_choice": 2, "cell": {"a": 4.253, "b": 6.803, "c": 5.575}, "sites": [["Ca", "2a", 0.25, 0.25, 0.1481], ["Pt", "4e", 0.25, 0.0498, 0.6498], ["Al", "2b", 0.25, 0.75, 0.3697]], "relaxed_in": "r²SCAN", "before_relaxation": {"source": "a guess, made by putting other elements into a known structure and scaling its cell", "space_group": "Pmmn", "origin_choice": 2, "cell": {"a": 4.113, "b": 6.604, "c": 6.009}, "sites": [["Ca", "2a", 0.25, 0.25, 0.1321], ["Pt", "4e", 0.25, 0.0537, 0.629], ["Al", "2b", 0.25, 0.75, 0.3944]]}}, "notes_on_the_results": {"notes": ["DFT reaches this structure both by itself and after a learned potential has taken the relaxation's first steps. No distortion of lower symmetry was looked for, except any that an order of spins or orbitals brings, so the crystal may be unstable against one.", "The crystal lies 135 meV per atom above another structure of this formula, one from our own calculations in space group R-3m. That structure has a formation energy of −1.134 eV per atom and 18.0 Å³ per atom, and is listed with 12 atoms in its primitive cell. On its own mesh of k-points, that structure's gap is zero in r²SCAN.", "No lower state came from starting with parallel spins."]}, "run_times": {"relaxation_and_ground_state": ["The learned potential PET-MAD, first guess at the structure, which DFT may not use (8 atoms): 14 s on 4 vCPUs (AMD EPYC).", "Our DFT code, r²SCAN single point, 6 runs (8 atoms): from 9 s (200 k-points, light settings) to 22 s (560 k-points) on 4 vCPUs, summing to 89 s.", "Our DFT code, r²SCAN relaxation (8 atoms, 240 k-points, 5 steps): 23 s on 16 vCPUs (Intel Xeon).", "Our DFT code, r²SCAN relaxation, 2 runs (8 atoms, 90 k-points): 12 s (2 steps) and 13 s (5 steps) on 4 vCPUs (Intel Xeon).", "Our DFT code, r²SCAN single point with band energies (8 atoms, 280 k-points, bands at 246 k-points): 6 s on 16 vCPUs (AMD EPYC).", "Our DFT code, r²SCAN single point with density of states (8 atoms, 128 k-points, 1,024-point k-mesh for the density of states): 8 s on 4 vCPUs (AMD EPYC).", "Our DFT code, r²SCAN+SOC single point with density of states (8 atoms, 128 k-points, 1,024-point k-mesh for the density of states): 18 s on 16 vCPUs (AMD EPYC).", "Together these used 22 vCPU-minutes."]}}